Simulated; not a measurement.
{"material": "amorphous Sn₅₅Zn₄₅ oxide", "family": "amorphous oxide semiconductors", "design": {"base": "Zn", "second": "Sn", "second_percent": 55, "third": null, "third_percent": 0, "fourth": null, "fourth_percent": 0}, "nominal_atomic_percent": {"O": 60.78, "Sn": 21.57, "Zn": 17.65}, "method": "The learned potential PET-MAD-S 1.6 cooled 6 melts of about 102 atoms (starting temperature 3200 to 3400 K) at 70 to 220 K/ps, with its pressure corrected to DFT's, to 45% of their starting temperature, and then to 300 K in a few ps. r²SCAN+rVV10 then relaxed each glass's atoms and volume at 0 K. Springs kept the hot anions from pairing. So fast a quench leaves more disorder than a real glass has, and the composition may really crystallise or unmix. VASP then calculated the cells in r²SCAN+rVV10 at one k-point, without spin. A cell counts as relaxed if no force is over 0.15 eV/Å. A learned potential proposes how the ions follow a strain or a field, and directions in which it slides are pinned. That can leave one cell's modulus a fifth too high. The moduli are Voigt's averages, an upper bound. Neighbours are counted within 1.32 times the cation's usual distance to its three nearest anions, and their means are over the cations. The mean bond length averages each kind of bond's median. The formation energy is from the elements' crystals and molecules, whose runs had their own cutoff and k-meshes, with no correction. The electrons' responses are plain r²SCAN's. ε∞ is from our DFT code, by perturbation theory on a 3×3×3 mesh, with the cells as VASP had relaxed them. The ions' part of κ is VASP's, with Born charges from a finite field at one k-point. The spectrum is VASP's, of independent electrons on a 3×3×3 mesh, with the empty bands raised by HSE06's shift. Tauc's line is fitted where α is 30,000 to 200,000 per cm, and no gap is given where it ends well below the cells' lowest transitions. The index is at 633 nm, from our DFT code's ε∞, with that spectrum's dispersion.", "check_against_measurements": {"summary": "Against measurements on dense films and bulk glasses of oxides and oxynitrides, this method's mean error, and its root-mean-square error in a change, were: density 1% low and 5% (45 cases); Young's modulus 18% low and 21% (29 cases); index 1% high and 3% (34 cases); dielectric constant κ 3% low and 37% (76 cases); Tauc gap 13% low and 23% (31 cases, and 1 with no value). Over amorphous materials of all sorts, they were 1% high and 2% for 50 bond lengths, and 1% high and 13% for 53 coordination numbers. No formation energy or thermal conductivity was compared. Those cases had ε∞ from VASP's finite field at one k-point, so the index and κ with our DFT code's ε∞ haven't been compared with measurements.", "properties": {"density": {"bar": "met", "least_change_taken_as_resolved": "12%"}, "Young's modulus": {"bar": "missed, with an error in a change of 21% (23% among films), against a bar of 11% and 64% for predicting no change", "least_change_taken_as_resolved": "26%"}, "refractive index": {"bar": "missed, with an error in a change of 4.1% among films, against a bar of 3.5% and 19% for predicting no change", "least_change_taken_as_resolved": "7%"}, "dielectric constant κ": {"bar": "missed, with an error in a change of 37% (45% among films), against a bar of 15% and 90% for predicting no change", "least_change_taken_as_resolved": "57%"}, "mean bond length": {"bar": "missed, with an error in a change of 2.7% among films, against a bar of 2% and 22% for predicting no change", "least_change_taken_as_resolved": "4%"}, "mean coordination number": {"bar": "missed, with an error in a change of 13% (15% among films), against a bar of 10% and 69% for predicting no change", "least_change_taken_as_resolved": "17%"}}}, "density_g_per_cm3": {"mean": 6.336, "standard_error": 0.038, "cells": 6}, "youngs_modulus_gpa": {"mean": 117.114, "standard_error": 2.613, "cells": 6}, "refractive_index": {"mean": 2.143, "standard_error": 0.016, "cells": 4}, "static_dielectric_constant": {"mean": 15.492, "standard_error": 0.653, "cells": 4}, "mean_coordination": {"mean": 5.275, "standard_error": 0.037, "cells": 6}, "mean_bond_length_angstrom": {"mean": 2.048, "standard_error": 0.003, "cells": 6}, "formation_energy_ev_per_atom": {"mean": -1.696, "standard_error": 0.003, "cells": 6}, "reuss_lower_bound_on_youngs_modulus_gpa": 109.307, "neighbours": {"O": {"Sn": {"number": 2.062, "median_distance_angstrom": 2.067}, "Zn": {"number": 1.341, "median_distance_angstrom": 2.019}}, "Sn": {"O": {"number": 5.811, "median_distance_angstrom": 2.067}}, "Zn": {"O": {"number": 4.62, "median_distance_angstrom": 2.019}}}, "notes_on_the_results": {"remarks": ["1 of the 6 melts showed Bragg peaks at first, and ended amorphous only when cooled again, faster.", "HSE06's highest filled and lowest empty levels at Γ, which may be a defect's, lie 2.34, 1.93, 2.11, 2.33 eV apart in the cells. It puts the six levels on each side of the gap 1.20 eV further apart, on average, than r²SCAN does.", "No Tauc gap is given, since the fitted line ends below the cells' lowest transitions.", "The cells' own indices are 2.105, 2.179, 2.156, 2.131, and those cells' mean density is 6.318 g/cm³."]}, "run_times": ["melt and quench on the learned potential PET-MAD-S 1.6, 6 runs (102 atoms): 6,134 to 10,023 s each on 4 vCPUs (AMD EPYC, Intel Xeon).", "r²SCAN response to a field in our DFT code, 4 runs (102 atoms): 28 to 35 s each on one H100."]}